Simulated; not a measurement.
{"formula": "Ca2Cu(PO4)2", "space_group": "C2/m", "property": "Bader charges", "method": {"name": "r²SCAN+U (U = 3 eV on Cu), with Bader's analysis of the density", "program": "our DFT code", "known_error": "In our tests on over 100 crystals, our DFT code's and VASP's mean charges of an element differed by 0.01 e in the median, and by about 0.3 e at most, in perchlorates, where our DFT code's match a calculation with all the electrons."}, "notes": ["Sites are numbered by element in the order of the structure's list, and are given only where an element's atoms differ by 0.05 e or more.", "A Bader charge is not an oxidation state: in a salt it's usually smaller, and in an alloy it also counts how the atoms share the space.", "Our own script averages the atoms' charges, and gives any maximum of the density on a bond between two like atoms of a non-metal or metalloid to those atoms.", "The remaining notes are on the crystal's structure and ground state.", "In our tests on ten oxides and oxychlorides of divalent Cu, the gap in r²SCAN with a U missed measured ones by 0.4 eV on average, and was from 1.0 too narrow to 0.4 too wide.", "r²SCAN+U can choose the wrong magnetic order, or give one to a crystal that really has none."], "structure": {"cell": {"a": 11.065, "b": 5.04, "c": 6.31, "beta": 108.67}, "sites": [["Ca", "4i", 0.3336, 0, 0.2768], ["Cu", "2a", 0, 0, 0], ["P", "4i", 0.3476, 0, 0.7801], ["O", "4i", 0.2118, 0, 0.6175], ["O", "4i", 0.4468, 0, 0.6608], ["O", "8j", 0.1374, 0.2543, 0.0628]], "relaxed_in": "r²SCAN+U (U = 3 eV on Cu)", "starting_structure": "a calculated one, made by putting other elements into a structure from the Materials Project or the Crystallography Open Database and relaxing it with the learned potential PET-OMat"}, "values": {"mean_charges_e": {"Ca": 1.67, "Cu": 1.27, "P": 3.86, "O": -1.54}, "charges_of_unlike_sites_e": {"O1": -1.58, "O2": -1.58, "O3": -1.51}, "mean_basin_volumes_Å3": {"Ca": 12.2, "Cu": 12.9, "P": 2.7, "O": 15.2}}, "ground_state": {"method": "r²SCAN+U", "program": "our DFT code", "energy_above_hull_meV_per_atom": 10, "magnetic_order": "antiferromagnetic"}, "run_times": {"this_property": ["Our DFT code, r²SCAN+U single point with Bader charges (26 atoms, 144 k-points, spin-polarised): 88 s on 16 vCPUs (AMD EPYC)."]}}